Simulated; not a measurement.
{"material": "amorphous SiO₂/largely crystalline HfO₂ with an oxide layer of Ta, at 10.9×10¹⁴ cations/cm²", "family": "thinner and thicker dipole layers between amorphous silica and largely crystalline hafnia", "design": {"dopant": "Ta", "codopant": null, "share": 50, "cations": 12}, "added_cations_1e14_per_cm2": {"Ta": 10.88}, "method": "Learned potentials made this structure. NEP89 quenched the two films, and PET-MAD relaxed them, and then, with every mass set to 25 u, melted the middle of the stack at 5000 K, held it at 3200 K for 4.5 ps, cooled it to 1400 K in 9 ps and then to 100 K, and relaxed it. r²SCAN at 500 eV (PAW, Γ point, dipole correction) then relaxed it for up to 12 steps, towards 0.12 eV/Å. Atoms tagged 0 stayed where the potentials put them, and those tagged 2 moved as one body. The undoped stacks' and crystalline oxides' values were calculated beforehand in the DFT code, with the same PAW files. A threshold shift is the vacuum step of a blank, which is the same stack with a layer of HfO₂, less this stack's. The blank's layer has as many cations as this one. What HSE06 adds to the blank is taken from a blank with eight. No cell was tested for whether bonds still join the silica to the hafnia.", "check_against_measurements": "At this dose the method failed its check. With La, Al and Y, mean shifts from the blank were 0.37 V off, where predicting no shift gives 0.29, though the three came out in the measured order. From the stack with no layer, which wasn't the check's zero, they were 0.20 V off. The measured values were interpolated or scaled from other doses, and the other elements and quantities are unchecked at this one. Measured with Ta alone, in other stacks: about +0.1 V from a cap of unknown dose (Sato et al., VLSI Symposium 2008).", "limits": "There is no silicon channel, gate metal or fixed charge, and the layer was put at the interface by hand. The potentials have no explicit long-range electrostatics. PET-MAD's energies favour large dipoles more than r²SCAN's do, so it probably exaggerates differences between layers. The slab's free faces can set its gap. The melt's height is fixed by an assumed volume for each oxide, which the added thickness mostly repeats.", "note": "This is one small glass. Its step scatters from glass to glass by 0.6 to 1.2 V, depending on the layer, so only the mean of many is a prediction. A state's shares are as the DFT code divides it among the atoms, and another division would give other shares.", "zero_of_the_shifts": "The blank only adds HfO₂ to HfO₂, which should shift nothing, yet its vacuum step lies 0.41 ± 0.05 V from that of the stack with no layer, for an unknown cause. So the zero of these shifts is unsure by about that much, and those from the blank were mostly more negative than the measured ones. This layer's mean shift is negative from the blank and positive from the stack with no layer, so the calculation doesn't show which way it moves a threshold.", "threshold_shift_of_all_cells_V": {"mean": -0.365, "standard_error": 0.061, "cells": 128, "mean_from_the_stack_with_no_layer": 0.045}, "r2SCAN": {"vacuum_step_hafnia_less_silica_eV": -1.066, "slab_gap_eV": 3.711, "highest_filled_state_shares": {"O": 0.94, "Si": 0.0, "Hf": 0.06, "Ta": 0.0}, "lowest_empty_state_shares": {"O": 0.33, "Si": 0.0, "Hf": 0.05, "Ta": 0.62}, "threshold_shift_V": -0.607, "largest_force_left_eV_per_angstrom": 0.502, "dopants": {"Ta": {"effective_coordination_number": 4.91, "oxygen_bond_angstrom": 1.941, "share_of_its_oxygens_on_Si": 0.22, "share_of_its_oxygens_on_Hf": 0.64}}, "Si_O_Si_bridges": 42, "oxygens_on_one_Si": 12, "O_O_bonds": 0}, "structure_from_the_learned_potentials": {"cell_angstrom": [10.5, 10.5, 31.0], "elements": "O O O O O Si Si O Si Si Si Si O O O O O O Si O O O Si O Si Si O Si Si O O O O O O Si O O O O Si O O O O Si Si Si O O O Si Si Si O O O O O O O Si O O O Si O O Si Si O O Hf O O O Hf Hf O O O O Hf O O Hf O O Hf O Hf O O O Hf O O O O O Hf Hf O O O O O O O Hf O O O O O O O Hf Hf Hf Hf O O O O O Hf O O Hf Hf O O Hf Hf O O Hf Hf O Hf Hf O O O O O O Ta Ta Ta Ta O O Ta O O O O Ta O O O O O O Ta O Ta Ta O O O O O O O O O O Ta O Ta O O Ta", "tags": "000111011101001011000011101100111010001100010100101011000010011110001111122112112121112111222211122221122222211211121122211122222212112112111221111111111111111111111111111111111111111111", "positions_angstrom": [[0.65, 7.372, 8.531], [7.923, 1.244, 8.76], [8.606, 9.774, 5.746], [1.609, 2.793, 13.3], [2.56, 10.478, 11.154], [8.031, 6.523, 9.829], [7.054, 9.508, 6.189], [6.788, 6.028, 10.754], [7.798, 2.884, 9.099], [5.881, 4.66, 10.621], [3.577, 5.791, 7.122], [3.132, 9.472, 12.261], [9.646, 9.429, 8.054], [1.666, 3.479, 5.194], [8.872, 7.884, 10.028], [0.365, 2.667, 7.293], [0.116, 4.096, 11.779], [1.978, 6.216, 11.113], [6.63, 6.561, 6.924], [2.725, 1.775, 6.816], [2.504, 6.864, 6.522], [7.392, 6.573, 8.369], [1.279, 3.001, 11.697], [0.687, 1.644, 11.03], [7.378, 8.683, 13.189], [6.426, 0.661, 8.497], [5.711, 0.283, 9.908], [9.115, 4.302, 11.301], [10.016, 9.482, 6.486], [9.395, 3.806, 5.422], [8.618, 2.986, 10.49], [9.161, 5.409, 10.121], [4.499, 8.97, 11.576], [0.58, 0.2, 6.303], [7.011, 9.055, 11.65], [1.262, 1.297, 7.306], [8.175, 3.65, 7.735], [7.003, 2.709, 5.495], [6.353, 3.644, 9.426], [4.409, 5.261, 10.54], [0.353, 3.848, 6.146], [1.536, 0.612, 8.734], [5.041, 6.431, 7.213], [5.644, 0.653, 12.508], [3.737, 4.37, 6.376], [1.514, 6.697, 12.627], [5.783, 1.675, 5.805], [3.136, 2.977, 5.811], [7.539, 7.166, 13.749], [4.432, 2.27, 5.078], [3.388, 10.244, 13.705], [7.929, 3.869, 6.148], [2.85, 5.166, 10.187], [1.244, 0.314, 10.295], [6.676, 9.743, 7.762], [6.801, 7.912, 6.02], [5.627, 1.62, 7.439], [6.175, 0.134, 5.363], [2.268, 5.847, 13.792], [0.434, 5.36, 6.763], [0.163, 8.031, 6.069], [10.159, 8.487, 9.256], [0.359, 9.456, 10.352], [5.997, 3.734, 11.931], [2.096, 8.283, 12.745], [0.928, 6.899, 6.976], [2.892, 5.455, 8.553], [7.207, 5.324, 6.038], [5.732, 10.03, 11.346], [0.554, 3.067, 14.546], [2.382, 3.658, 10.683], [0.354, 9.823, 18.576], [5.548, 7.291, 15.111], [1.692, 0.158, 23.91], [10.436, 8.263, 25.92], [6.913, 6.55, 22.267], [8.724, 6.234, 18.044], [3.439, 1.574, 24.393], [10.416, 6.551, 22.133], [9.923, 4.54, 17.853], [6.94, 0.205, 25.864], [4.867, 1.444, 20.162], [10.437, 6.823, 24.396], [5.34, 5.614, 13.883], [1.848, 8.83, 20.379], [8.783, 9.866, 18.519], [5.188, 7.938, 24.106], [2.721, 2.297, 18.241], [8.515, 4.876, 21.752], [3.748, 9.288, 21.855], [5.188, 9.411, 25.494], [8.699, 5.409, 23.91], [3.438, 0.205, 25.866], [8.685, 7.935, 24.108], [1.957, 10.312, 21.874], [6.864, 0.125, 18.241], [3.688, 7.074, 18.519], [6.934, 8.264, 25.922], [5.188, 2.689, 24.102], [6.94, 5.454, 25.865], [5.188, 4.16, 25.493], [1.638, 5.018, 21.77], [8.704, 9.499, 13.54], [10.441, 5.454, 25.87], [3.438, 5.456, 25.868], [3.439, 8.265, 25.92], [8.699, 0.158, 23.91], [1.691, 5.408, 23.91], [10.44, 0.203, 25.868], [2.564, 6.303, 15.688], [2.028, 0.119, 16.395], [8.689, 2.686, 24.108], [3.529, 6.52, 22.25], [8.292, 6.046, 20.147], [0.122, 9.314, 22.052], [1.688, 7.936, 24.109], [3.465, 3.944, 21.556], [3.557, 7.684, 20.489], [3.437, 6.825, 24.395], [6.936, 6.825, 24.396], [1.689, 9.41, 25.495], [6.857, 9.267, 21.79], [2.095, 5.1, 17.227], [1.785, 6.417, 20.412], [5.193, 0.162, 23.909], [10.44, 3.013, 25.917], [8.689, 9.409, 25.495], [6.937, 3.015, 25.919], [1.691, 2.686, 24.106], [1.691, 4.159, 25.495], [8.705, 10.322, 21.862], [3.441, 3.014, 25.919], [7.017, 1.188, 22.314], [5.231, 5.099, 21.893], [6.938, 1.576, 24.394], [10.37, 1.363, 22.178], [4.919, 0.186, 16.158], [8.692, 4.16, 25.494], [5.322, 0.202, 21.772], [4.353, 4.041, 19.094], [7.014, 7.702, 20.477], [10.44, 1.573, 24.393], [5.19, 5.41, 23.908], [6.771, 3.956, 21.938], [9.785, 2.064, 14.352], [3.454, 1.326, 22.293], [3.698, 7.967, 15.043], [1.148, 2.819, 16.03], [5.58, 0.709, 14.466], [9.119, 5.882, 14.34], [3.421, 2.572, 20.083], [10.243, 2.407, 20.492], [6.09, 9.107, 14.151], [8.753, 3.382, 20.282], [6.393, 4.145, 13.737], [7.38, 0.864, 14.821], [4.517, 5.798, 16.304], [10.432, 3.946, 21.983], [1.928, 1.089, 20.277], [2.072, 9.407, 15.013], [10.472, 4.578, 14.628], [10.421, 6.724, 13.036], [5.759, 8.205, 16.873], [3.463, 10.083, 18.469], [0.208, 1.934, 18.529], [1.366, 3.676, 19.962], [9.271, 0.292, 14.797], [5.466, 2.646, 14.469], [0.234, 7.779, 20.626], [1.78, 0.456, 18.286], [5.326, 6.303, 20.24], [9.019, 0.748, 20.091], [9.214, 10.29, 16.549], [9.123, 6.654, 16.016], [1.319, 7.859, 15.775], [0.545, 10.137, 14.26], [6.704, 5.657, 17.952], [8.294, 4.654, 12.675], [5.346, 8.844, 19.741], [10.294, 7.198, 18.904], [4.865, 5.636, 18.223], [7.682, 4.694, 15.018], [1.034, 3.655, 17.785], [8.898, 8.704, 20.516], [7.814, 8.091, 18.454], [5.31, 9.696, 17.892]]}, "structure_after_r2SCAN": {"cell_angstrom": [10.5, 10.5, 31.0], "elements": "O O O O O Si Si O Si Si Si Si O O O O O O Si O O O Si O Si Si O Si Si O O O O O O Si O O O O Si O O O O Si Si Si O O O Si Si Si O O O O O O O Si O O O Si O O Si Si O O Hf O O O Hf Hf O O O O Hf O O Hf O O Hf O Hf O O O Hf O O O O O Hf Hf O O O O O O O Hf O O O O O O O Hf Hf Hf Hf O O O O O Hf O O Hf Hf O O Hf Hf O O Hf Hf O Hf Hf O O O O O O Ta Ta Ta Ta O O Ta O O O O Ta O O O O O O Ta O Ta Ta O O O O O O O O O O Ta O Ta O O Ta", "tags": "000111011101001011000011101100111010001100010100101011000010011110001111122112112121112111222211122221122222211211121122211122222212112112111221111111111111111111111111111111111111111111", "positions_angstrom": [[0.65, 7.372, 8.531], [7.923, 1.244, 8.76], [8.606, 9.774, 5.746], [2.244, 3.107, 13.055], [2.874, 10.152, 10.847], [8.149, 6.449, 9.778], [7.054, 9.508, 6.189], [6.973, 5.959, 10.774], [7.873, 2.849, 9.092], [6.039, 4.618, 10.633], [3.577, 5.791, 7.122], [3.59, 9.379, 12.047], [9.646, 9.429, 8.054], [1.666, 3.479, 5.194], [8.964, 7.809, 10.031], [0.365, 2.667, 7.293], [0.357, 3.92, 11.586], [2.232, 5.983, 11.115], [6.63, 6.561, 6.924], [2.725, 1.775, 6.816], [2.504, 6.864, 6.522], [7.392, 6.573, 8.369], [1.617, 2.934, 11.555], [1.098, 1.44, 11.207], [8.201, 9.03, 12.862], [6.426, 0.661, 8.497], [5.778, 0.474, 9.953], [9.356, 4.218, 11.183], [10.016, 9.482, 6.486], [9.395, 3.806, 5.422], [8.762, 2.91, 10.442], [9.304, 5.326, 9.996], [5.084, 9.064, 11.544], [0.58, 0.2, 6.303], [7.598, 9.534, 11.439], [1.262, 1.297, 7.306], [8.175, 3.65, 7.735], [7.003, 2.709, 5.495], [6.446, 3.569, 9.467], [4.592, 5.204, 10.42], [0.353, 3.848, 6.146], [1.536, 0.612, 8.734], [5.041, 6.431, 7.213], [6.116, 0.898, 12.545], [3.737, 4.37, 6.376], [2.067, 6.628, 12.596], [5.783, 1.675, 5.805], [3.136, 2.977, 5.811], [8.302, 7.444, 13.289], [4.432, 2.27, 5.078], [3.756, 10.262, 13.392], [7.929, 3.869, 6.148], [3.042, 5.031, 10.104], [1.476, 0.167, 10.28], [6.676, 9.743, 7.762], [6.801, 7.912, 6.02], [5.627, 1.62, 7.439], [6.175, 0.134, 5.363], [2.774, 5.84, 13.822], [0.434, 5.36, 6.763], [0.163, 8.031, 6.069], [10.199, 8.498, 9.255], [0.455, 9.417, 10.347], [6.176, 3.768, 11.986], [2.772, 8.087, 12.539], [0.928, 6.899, 6.976], [2.892, 5.455, 8.553], [7.207, 5.324, 6.038], [6.151, 10.28, 11.367], [1.417, 3.325, 14.454], [2.612, 3.481, 10.396], [1.512, 10.22, 18.222], [6.638, 7.424, 14.806], [2.97, 0.339, 23.638], [11.714, 8.444, 25.649], [8.197, 6.69, 22.034], [9.861, 6.503, 17.862], [4.717, 1.756, 24.122], [11.689, 6.745, 21.846], [11.269, 4.984, 17.658], [8.218, 0.386, 25.593], [6.128, 1.646, 19.902], [11.715, 7.004, 24.125], [5.655, 5.87, 13.63], [3.053, 9.109, 20.068], [9.944, 10.001, 18.344], [6.465, 8.119, 23.835], [3.995, 2.562, 18.016], [9.764, 5.062, 21.506], [4.9, 9.489, 21.689], [6.466, 9.592, 25.224], [9.977, 5.591, 23.639], [4.716, 0.387, 25.595], [9.963, 8.117, 23.837], [3.149, 10.56, 21.6], [8.002, 0.248, 18.056], [5.149, 7.558, 18.286], [8.212, 8.445, 25.651], [6.466, 2.87, 23.832], [8.218, 5.635, 25.594], [6.466, 4.342, 25.222], [2.879, 5.265, 21.492], [9.582, 9.767, 13.142], [11.719, 5.636, 25.599], [4.716, 5.637, 25.596], [4.717, 8.447, 25.649], [9.977, 0.339, 23.639], [2.968, 5.589, 23.64], [11.718, 0.385, 25.596], [3.716, 6.384, 15.503], [3.112, 0.429, 16.1], [9.966, 2.868, 23.836], [4.744, 6.7, 21.979], [9.574, 6.288, 19.933], [1.361, 9.486, 21.792], [2.966, 8.117, 23.838], [4.684, 4.127, 21.393], [4.767, 7.953, 20.294], [4.715, 7.007, 24.124], [8.214, 7.006, 24.125], [2.966, 9.592, 25.224], [8.142, 9.427, 21.693], [3.604, 5.388, 17.319], [3.01, 6.683, 20.098], [6.471, 0.343, 23.638], [11.718, 3.195, 25.646], [9.967, 9.591, 25.224], [8.214, 3.196, 25.648], [2.969, 2.868, 23.835], [2.969, 4.341, 25.224], [9.931, 10.574, 21.609], [4.718, 3.195, 25.648], [8.258, 1.372, 22.014], [6.464, 5.265, 21.618], [8.215, 1.758, 24.123], [11.668, 1.544, 21.906], [6.035, 0.318, 16.053], [9.97, 4.341, 25.223], [6.568, 0.321, 21.47], [5.626, 4.302, 19.025], [8.229, 7.917, 20.349], [11.718, 1.754, 24.122], [6.467, 5.592, 23.638], [8.02, 4.143, 21.635], [11.062, 1.936, 14.612], [4.711, 1.528, 21.99], [4.691, 8.099, 14.812], [2.365, 3.517, 15.747], [6.654, 0.988, 14.438], [9.748, 6.063, 14.171], [4.693, 2.772, 19.901], [11.503, 2.639, 20.227], [7.049, 9.414, 13.992], [10.041, 3.646, 19.978], [6.831, 4.457, 13.626], [8.452, 1.185, 14.551], [5.709, 6.02, 16.138], [11.693, 4.131, 21.747], [3.125, 1.365, 20.022], [3.07, 9.427, 15.004], [10.797, 4.518, 14.444], [10.976, 6.795, 12.888], [6.987, 8.384, 16.507], [4.651, 10.298, 18.203], [1.481, 2.301, 18.244], [2.628, 3.962, 19.747], [10.267, 0.244, 14.636], [6.319, 2.914, 14.596], [1.461, 8.031, 20.361], [3.024, 0.755, 18.005], [6.551, 6.579, 20.05], [10.276, 0.995, 19.822], [10.002, 10.109, 16.317], [10.027, 6.879, 15.772], [2.502, 7.869, 15.947], [1.347, 9.718, 14.33], [7.888, 5.781, 17.784], [8.639, 4.626, 12.606], [6.552, 9.229, 19.752], [11.397, 7.673, 18.589], [6.062, 5.879, 18.034], [7.949, 5.535, 14.844], [2.33, 4.018, 17.634], [10.101, 8.964, 20.292], [8.812, 8.265, 18.333], [6.506, 9.722, 17.724]]}, "run_times": ["melt and quench of 2 cells with the learned potential PET-MAD, 64 runs (186 atoms): 2,757 to 5,511 s each on 4 vCPUs (AMD EPYC, Intel Xeon).", "r²SCAN relaxation, 128 runs (186 atoms): 140 to 1,916 s each on 16 vCPUs (AMD EPYC, Intel Xeon).", "HSE06 single point, 4 runs (186 atoms): 699 to 1,373 s each on 16 vCPUs (AMD EPYC, Intel Xeon)."]}